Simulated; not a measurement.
{"formula": "NiAl2O4", "space_group": "Imma", "property": "barrier to an ion's migration", "of": {"ion": "O", "charge": -2, "mechanism": "vacancy", "path": "the easiest that leads in all three directions"}, "method": {"name": "r²SCAN+U (U = 2.4 eV on Ni) in a supercell, on paths from nudged elastic bands in the learned potential PET-OMat", "program": "The DFT code, with UPET 0.3.1 and ASE 3.30 for the paths", "known_error": "For doubly charged ions in magnets we have compared only two barriers with measurements, and r²SCAN+U was within the measured range for Co in CoO, and 0.4 eV above it for Ni in NiO, where half of that came from a saddle that ended in a higher electronic state."}, "notes": ["The barrier is the least energy, above the lowest form of one isolated vacancy, at which the hops that were found join into one network in three directions. The energy to make the vacancy, its binding to other defects, and zero-point motion are left out.", "The supercell has 56 atoms and repeats every 8.2 Å, with the crystal's lattice held. The vacancy is made by removing O²⁻, against a uniform background charge, so no polaron goes with it.", "The potential's own figures come from structures that the learned potential PET-OMat relaxed and DFT didn't. The potential was trained on PBE, and has no notion of charge.", "The limiting hop is that of DFT's path, and needn't be the one that sets the potential's own barrier.", "Within one search, any second potential only recalculates the energies, with no atom moved, and its figures aren't given here.", "An element's sites are numbered in the order in which the structure lists them.", "The search follows a limited number of forms and hops, and can miss a lower path.", "Fixed settings of the search for hops, unless a run says otherwise: BFGS relaxes the defect's forms to 0.015 eV/Å or for 150 steps, whichever comes first. Each hop is first relaxed halfway along, in up to 5 of the roomiest ways past the atoms in between. Only hops that may bear on a barrier, and a few more, get a band, by one of those ways. Another way gets one only if its middle lies below that band's top, so a lower way can be missed. A band starts with 5 to 9 images between its ends, and has springs of 1 eV/Å² and the improved tangent. FIRE moves it to 0.3 eV/Å or for 25 steps, and then, with its top image climbing and looser limits for the others, to 0.04 eV/Å or for 80 steps. A band that passes a resting place is split there. A top image that hasn't settled is then moved on its own, by BFGS. A hop is given up if its ends relax to other places, if over 0.12 eV/Å is left on its top image, or if an atom jumps over 2.2 Å between images. In a larger cell BFGS relaxes each form and saddle to 0.01 eV/Å or for 110 steps, with a saddle kept from moving along its band. Any band still running 120 minutes into the search is stopped, and so is any relaxation at 180 minutes.", "Fixed settings of DFT's correction of a hop: it takes up to 10 quasi-Newton steps, which start from the potential's force constants and move no atom over 0.2 Å. They end once the next is predicted to change the energy by under 0.02 eV, or 0.06 after the last that is allowed, and that change is added. A saddle whose first forces reach 0.15 eV/Å (rms) is also tested by a step off it, if any step is left.", "The remaining notes are on the crystal's structure and ground state.", "In our tests on oxides of divalent Mn or Ni, the gap in r²SCAN with a U was mostly too narrow, by up to 1.8 eV.", "r²SCAN+U can choose the wrong magnetic order, or give one to a crystal that really has none."], "caution": "The crystal's structure or ground state is in some doubt; see the notes after the results.", "values": {"barrier_in_all_three_directions_eV": 0.87, "hops_calculated_in_DFT": [{"between": "O2 and O2", "length_Å": 2.93, "direction": "along b", "saddle_above_the_lowest_form_eV": 0.73}, {"between": "O2 and O1", "length_Å": 2.87, "saddle_above_the_lowest_form_eV": 0.81}, {"between": "O1 and O1", "length_Å": 2.85, "direction": "in the ac plane", "saddle_above_the_lowest_form_eV": 0.87}, {"between": "O2 and O1", "length_Å": 2.85, "saddle_above_the_lowest_form_eV": 0.95}, {"between": "O2 and O1", "length_Å": 2.54, "direction": "along ⟨111⟩", "saddle_above_the_lowest_form_eV": 1.45}], "energy_above_the_lowest_form_eV": {"O2": 0.0, "O1": 0.27}, "neighbours_of_the_moving_ion": {"at_the_limiting_saddle": "1 Al at 1.78 Å and 2 Ni at 2.00 Å", "nearest_other_atom_there": "Al at 2.51 Å", "nearest_Al_there_had_they_not_moved": "1.69 Å", "nearest_Al_when_it_is_on_its_lattice_site": "3 at 1.90 Å"}, "by_the_learned_potential_alone": {"barrier_in_all_three_directions_without_size_correction_eV": null, "energies_along_the_limiting_hop_without_size_correction_eV": [0.13, 0.75, 1.44, 1.99, 1.37, 0.73, 0.12], "limiting_hop_bows_by_Å": 0.4}}, "structure": {"cell": {"a": 5.693, "b": 5.859, "c": 7.938}, "sites": [["Ni", "4e", 0, 0.25, 0.634], ["Al", "4a", 0, 0, 0], ["Al", "4c", 0.25, 0.25, 0.25], ["O", "8h", 0, 0.0357, 0.2382], ["O", "8i", 0.2213, 0.25, 0.0096]], "relaxed_in": "r²SCAN+U (U = 2.4 eV on Ni)", "starting_structure": "a calculated one from the Materials Project"}, "ground_state": {"method": "r²SCAN+U", "program": "dft", "energy_above_hull_meV_per_atom": 61, "magnetic_order": "antiferromagnetic"}, "notes_on_the_results": {"notes": ["As the potential relaxes it in this supercell, without DFT, the vacancy is lowest at O2. It is 0.13 eV higher at O1.", "The barrier isn't corrected for the strain between the defect and its periodic copies, which is often worth 0.1 eV. The potential's correction, from a cell of 280 atoms (15.1 Å), wasn't applied, since the potential misses r²SCAN+U's energy for a form or saddle here by over 0.2 eV. By a sum over point charges, the charge's interaction with its copies makes the barrier too high by about 0.8 eV divided by the static permittivity, which wasn't calculated.", "The supercell's net moment is 0.0 μB with the vacancy at rest, and 0.0 at the saddle. Each was started from one pattern of spins, and other states of the spins or orbitals, which weren't searched, could shift the barrier.", "On the potential's vacancy and saddle, r²SCAN+U found forces of 0.82 eV/Å (rms). Relaxing them in r²SCAN+U moved atoms by up to 0.56 Å. That took 4 steps for the vacancy and 2 steps for the saddle.", "Of 15 candidate hops, the potential has a finished band for 9. With no correction for the cell's size, it has the limiting hop's top at 1.99 eV. The lowest hops that this calculation left to the potential are one from O2 to O2, of 2.52 Å along a, with its top at 1.89 eV; one from O1 to O1, of 2.51 Å along b, at 2.55 eV; one from O2 to O1, of 3.16 Å along ⟨111⟩, at 3.41 eV. Those with no finished band include one from O1 to O1, of 3.35 Å along b, whose roughly relaxed middle lies at 4.17 eV.", "The easiest path, which crosses the crystal along b, takes 0.73 eV, by a calculation that rests partly on structures which only the potential relaxed.", "The potential's own barrier has no value, since the top of a hop that may decide the barrier changes from 1.96 to 0.95 eV between supercells of 56 and 280 atoms. Taken as they stand, its energies give 1.96 eV in this supercell. PET-OMat learned the oxides and fluorides of Ni with a Hubbard U. PET-OMat takes no spins as input, and learned mostly from parallel ones.", "The remaining notes are on the crystal's structure and ground state.", "The crystal's relaxation began in space group Fd-3m with 14 atoms in the primitive cell, and didn't keep that symmetry.", "The crystal lies 61 meV per atom above another structure of this formula, one from OQMD in space group P4_122."]}, "run_times": {"this_property": ["The learned potential PET-OMat, relaxations and nudged elastic bands for a vacancy's hops, then single points of the smaller cell in MACE-MPA-0 (55 atoms, at least 9 paths, minima and saddles relaxed again with 279 atoms): 7.9 min on 16 vCPUs (AMD EPYC).", "The learned potential PET-OMat, finite-difference Hessian to precondition DFT's steps, 7 runs (55 atoms): 31 to 60 s each on 4 vCPUs, summing to 4.8 min.", "r²SCAN+U single point, 35 runs (55 atoms, 1 k-point, spin-polarised, charged cell): 24 to 49 s each on 4 vCPUs (AMD EPYC), summing to 21 min.", "Together these used 3.8 vCPU-hours."]}}